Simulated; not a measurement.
{"formula": "Cu2ZrSe2S", "space_group": "C2/m", "property": "electric field gradients and quadrupole couplings", "method": {"name": "r²SCAN", "program": "dft", "known_error": "In our tests on 74 crystals, 83 quadrupole couplings of various elements lay typically 10% from the measured ones, and within 25% four times in five, though small ones can be far off."}, "notes": ["The gradients are for atoms at rest. Vzz is the tensor's principal value of largest size. A coupling is the size of eQVzz/h, for the isotope's tabulated quadrupole moment Q (Stone, IAEA, INDC(NDS)-0833, 2021). A site's number counts its element's sites in the structure's order.", "The remaining notes are on the crystal's structure and ground state.", "r²SCAN puts Cu's and Ag's filled d levels too high, so such a compound's gap is typically 0.6 to 1.1 eV too narrow, and can close."], "caution": "The crystal's structure or ground state is in some doubt; see the notes after the results.", "values": {"sites": {"Cu1": {"Vzz_1e21_V_per_m2": 4.02, "asymmetry": 0.53, "Vzz_axis": "at 83° to its shortest bond (to S)", "isotope": "63Cu", "quadrupole_coupling_size_MHz": 21.4, "highest_NQR_line_MHz": 11.2}, "Cu2": {"Vzz_1e21_V_per_m2": -4.33, "asymmetry": 0.51, "Vzz_axis": "towards a neighbouring S", "isotope": "63Cu", "quadrupole_coupling_size_MHz": 23.0, "highest_NQR_line_MHz": 12.0}, "Zr": {"Vzz_1e21_V_per_m2": -5.64, "asymmetry": 0.15, "isotope": "91Zr", "quadrupole_coupling_size_MHz": 24.0, "highest_NQR_line_MHz": 7.16}, "Se1": {"Vzz_1e21_V_per_m2": 11.7, "asymmetry": 0.72}, "Se2": {"Vzz_1e21_V_per_m2": -9.24, "asymmetry": 0.58}, "S": {"Vzz_1e21_V_per_m2": -7.23, "asymmetry": 0.22, "isotope": "33S", "quadrupole_coupling_size_MHz": 12.1, "highest_NQR_line_MHz": 6.12}}}, "structure": {"cell": {"a": 19.306, "b": 3.839, "c": 6.833, "beta": 99.41}, "sites": [["Cu", "4i", 0.0487, 0, 0.1611], ["Cu", "4i", 0.2916, 0, 0.5632], ["Zr", "4i", 0.3537, 0, 0.9669], ["Se", "4i", 0.078, 0, 0.8173], ["Se", "4i", 0.2463, 0, 0.2172], ["S", "4i", 0.4096, 0, 0.6732]], "relaxed_in": "r²SCAN", "starting_structure": "a calculated one from the Open Quantum Materials Database"}, "ground_state": {"method": "r²SCAN", "program": "dft", "energy_above_hull_meV_per_atom": 9, "magnetic_order": "none"}, "notes_on_the_results": {"notes": ["By Löwdin's projections, Cu1's d orbitals hold 9.73 electrons, and dxy + dx²−y² − (dxz + dyz)/2 − dz² is +0.05, with z along the axis of Vzz; Cu2's d orbitals hold 9.79 electrons, and dxy + dx²−y² − (dxz + dyz)/2 − dz² is +0.01, with z along the axis of Vzz. These counts move charge from anions to cations, so they compare only between sites with like neighbours, and to about 0.03 electron. A positive imbalance makes Vzz more positive, but uneven p orbitals, which aren't counted, often outweigh it.", "The remaining notes are on the crystal's structure and ground state.", "The crystal lies 9 meV per atom above another structure of this formula, one from OQMD in space group C2/m too but with its atoms arranged differently."]}, "run_times": {"this_property": ["r²SCAN single point with electric field gradients (12 atoms, 160 k-points): 33 s on 4 vCPUs (AMD EPYC).", "r²SCAN single point (12 atoms, 160 k-points): 40 s on 4 vCPUs (AMD EPYC).", "Together these used 4.9 vCPU-minutes."]}}